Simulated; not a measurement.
{"formula": "Ta4Fe2N", "space_group": "Fd-3m", "property": "magnetic moments under pressure", "method": {"name": "r²SCAN, from cells of slightly less and more volume with the shape and atoms relaxed, at 0 K", "program": "dft", "known_error": "In our tests of r²SCAN on three strongly magnetic metals, the net moment's fall with pressure was within 12% of the measured one in two of them, but three times too small in YFe₂, and in 29 crystals whose d ln m/d ln V was 1 or more, another meta-GGA found no magnetic order in half, and typically differed by a factor of two in the rest."}, "notes": ["The values leave out spin–orbit coupling.", "The remaining notes are on the crystal's structure and ground state.", "r²SCAN can give a metal moments that are too large, or that the real one lacks, and can choose the wrong order."], "structure": {"origin_choice": 2, "cell": {"a": 11.626}, "sites": [["Ta", "16c", 0, 0, 0], ["Ta", "48f", 0.439, 0.125, 0.125], ["Fe", "32e", 0.2071, 0.2071, 0.2071], ["N", "16d", 0.5, 0.5, 0.5]], "relaxed_in": "r²SCAN", "starting_structure": "a calculated one from the Materials Project"}, "values": {"log_moment_slope_with_log_volume": 1.35, "hydrostatic_bulk_modulus_GPa": 241}, "ground_state": {"method": "r²SCAN", "program": "dft", "energy_above_hull_meV_per_atom": 0, "magnetic_order": "ferromagnetic"}, "notes_on_the_results": {"notes": ["With 2% less and more volume (steps of 0.02 in ln V), and the shape and atoms relaxed, in the same magnetic order, the pressure changes by +5.02 and −4.63 GPa, which is a bulk modulus of 241 GPa.", "The integral of the spin density's size, which is 0.83 μB per atom, changes by −2.77% when squeezed and by +2.64% when stretched, so d ln m/d ln V is 1.35. The net moment changes by −0.057 and +0.039 μB per formula unit."]}, "run_times": {"this_property": ["r²SCAN relaxation in a fixed cell, 3 runs (28 atoms, 6×6×6 k-mesh, spin-polarised): from 38 s (3 steps) to 58 s (4 steps) on 16 vCPUs (AMD EPYC), summing to 2.4 min."]}}